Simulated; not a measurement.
{"formula": "NdBO3", "space_group": "P-1", "property": "electronic permittivity and Born charges", "method": {"name": "HSE06 perturbation theory, with the ions held, on the structure from r²SCAN", "program": "our DFT code", "known_error": "In our tests of HSE06 on 19 crystals without moments, the electronic permittivity was typically 2% from the measured one, and at worst 35% too low, but no tested crystal had 4f in the core."}, "notes": ["The indices and the reflectance, at normal incidence, hold well below the gap and above the vibrations, and the polarisability is by Clausius and Mossotti's relation. A single permittivity is a mean over directions, and the single index and the reflectance follow from the mean electronic permittivity. The principal indices are listed lowest first, and the birefringence is their spread.", "Tensors have x along a and y in the plane of a and b, and a Born tensor is that of the atom at its site's listed position, with a row for each direction of the field. An element's sites are numbered in the structure's order.", "The structure's stability wasn't tested in HSE06.", "The remaining notes are on the crystal's structure and ground state.", "A real form can lie above another if it is made at high pressure or temperature. DFT can also misrank two forms, as r²SCAN puts rutile above anatase, and hcp Co above bcc.", "Nd is calculated as trivalent, with its 4f electrons held in the core, so their moment and levels are left out. Its PAW file is pslibrary's, regenerated with an added f projector that was set by agreement with VASP.", "The gap in r²SCAN is usually too narrow, but the 4f levels that are left out, above all Pr's and Tb's, can really lie inside a wide gap, and make the real one narrower still."], "values": {"electronic_permittivity": 3.3, "refractive_index": 1.82, "principal_refractive_indices": [1.744, 1.838, 1.868], "birefringence": 0.124, "reflectance_below_the_gap": 0.084, "electronic_polarisability_Å3_per_formula_unit": 6.34, "electronic_permittivity_tensor": [[3.4, -0.1, -0.15], [-0.1, 3.29, -0.12], [-0.15, -0.12, 3.23]], "born_charges_e": [{"site": "Nd1", "mean": 3.96, "tensor": [[4.0, -0.09, -0.14], [-0.14, 4.11, -0.1], [-0.06, -0.06, 3.76]]}, {"site": "Nd2", "mean": 3.97, "tensor": [[4.07, 0.12, -0.12], [0.17, 3.87, -0.21], [-0.17, -0.27, 3.98]]}, {"site": "B1", "mean": 2.23, "tensor": [[2.47, -0.59, -0.91], [-0.53, 2.72, -0.39], [-0.93, -0.43, 1.5]]}, {"site": "B2", "mean": 2.19, "tensor": [[2.42, -0.8, -0.69], [-0.85, 1.51, -0.49], [-0.72, -0.51, 2.62]]}, {"site": "O1", "mean": -2.05, "tensor": [[-1.94, 0.39, -0.01], [0.38, -3.14, -0.08], [-0.02, -0.06, -1.06]]}, {"site": "O2", "mean": -2.08, "tensor": [[-2.0, 0.14, 0.42], [0.1, -2.17, 0.54], [0.46, 0.55, -2.05]]}, {"site": "O3", "mean": -2.08, "tensor": [[-2.67, 0.15, 0.45], [0.17, -1.62, 0.11], [0.36, 0.07, -1.96]]}, {"site": "O4", "mean": -2.05, "tensor": [[-2.41, 0.47, 0.2], [0.5, -2.04, -0.03], [0.29, -0.08, -1.7]]}, {"site": "O5", "mean": -2.06, "tensor": [[-2.09, 0.3, 0.21], [0.27, -1.97, 0.28], [0.2, 0.31, -2.11]]}, {"site": "O6", "mean": -2.03, "tensor": [[-1.85, -0.1, 0.58], [-0.07, -1.26, 0.38], [0.59, 0.49, -2.98]]}]}, "measured": ["Measured on NdBO3 (Pnma): refractive index 1.903 (at 589 nm, greatest principal value)."], "structure": {"cell": {"a": 6.313, "b": 6.576, "c": 6.576, "alpha": 93.77, "beta": 107.98, "gamma": 107.18}, "sites": [["Nd", "2i", 0.0627, 0.3475, 0.2711], ["Nd", "2i", 0.4365, 0.215, 0.8093], ["B", "2i", 0.0233, 0.7864, 0.2423], ["B", "2i", 0.4954, 0.2742, 0.2745], ["O", "2i", 0.0265, 0.0268, 0.767], ["O", "2i", 0.0877, 0.3601, 0.6469], ["O", "2i", 0.1481, 0.7171, 0.1301], ["O", "2i", 0.3753, 0.8308, 0.799], ["O", "2i", 0.3794, 0.3843, 0.1284], ["O", "2i", 0.4629, 0.2705, 0.4684]], "relaxed_in": "r²SCAN", "starting_structure": "a measured one from the Crystallography Open Database"}, "ground_state": {"method": "r²SCAN", "program": "our DFT code", "energy_above_hull_meV_per_atom": 6, "magnetic_order_without_4f_moments": "none"}, "notes_on_the_results": {"notes": ["The remaining notes are on the crystal's structure and ground state.", "The crystal lies 6 meV per atom above another structure of this formula, a measured one (COD 7209470) in space group Pnma."]}, "run_times": {"this_property": ["Our DFT code, HSE06 single point (20 atoms, 18 k-points): 70 s on 16 vCPUs (Intel Xeon).", "Our DFT code, HSE06 DFPT permittivity and Born charges with their ground state (20 atoms, 18 k-points): 5.8 min on 16 vCPUs (Intel Xeon).", "Together these used 1.9 vCPU-hours."]}}